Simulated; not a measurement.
{"step": "SiCl3CH3* → SiCl2CH3* + Cl*", "face": "Ti₅Si₃(0001)", "about": "Part of a network of reactions for the thermal atomic layer deposition of Ti5Si3 on itself. The slab was cut from the crystal at rev-vdW-DF2's lattice (a = 7.444, c = 5.105 Å), and is 7.7 Å thick, with its lowest 53% of atoms held and Si and Ti outermost. In rev-vdW-DF2 it had the lowest surface energy of 13 endings of 3 low-index faces that aren't polar, each in its smallest cell, at chemical potentials midway between those of the film's equilibria with its two neighbouring solids. It's a magnet in rev-vdW-DF2, with up to 0.3 μB on an atom, and the learned potentials that proposed its structures take no spin. In rev-vdW-DF2's tests of this slab with Cl, CO and an adatom, a finer k-mesh than the energies' moved an energy of adsorption by up to 0.005 eV (0.2%), and more held layers by 0.08 eV (3.8%), where the percentages are of those energies' mean size. The moments lie in the slab's held underside, and the calculated crystal has none. They vary by a few μB a cell with the method and the k-mesh, at little cost in energy. r²SCAN+rVV10 would make the clean slab a stronger magnet, and 10 meV an atom lower than without spin, but that state isn't used.", "method": "Plane-wave PAW DFT in our DFT code. rev-vdW-DF2 made the structures and vibrations, from starts that learned potentials proposed, and r²SCAN+rVV10, optB88-vdW and RPBE are single points on those structures. optB88-vdW is close kin to rev-vdW-DF2, so their agreement shows little, and RPBE has no dispersion, so it binds large fragments too weakly. A star marks what is adsorbed. Each fragment is alone in its cell on a clean face, where a film that grows is crowded and rough. Energies are electronic, with no zero-point energy unless they say so. The slab is Ti54Si36, with its lowest 48 atoms held, in a cell of 1.44 nm² by 27.5 Å, with a dipole correction. Its k-mesh is 2×2 shifted for structures and 3×3 shifted for energies, which are extrapolated from a Gaussian smearing of 0.2 eV. Each energy had a search for lower electronic states. rev-vdW-DF2's also tested for a magnet, and the other methods have spin only where it found one. Wavenumbers are with the slab held still, so by the reduced mass the stretch of a bond to one of its atoms is too low, by up to about half where that atom is much the lighter. Reactants and products are each at their lowest found, and apart, from runs that aren't among those timed here. For a metal complex that any cycle doses, a whole silane, H2, O2, O3 and N2O, that is only among the forms in which it lands from the gas. Free molecules and solids were relaxed in rev-vdW-DF2 too, in cells and meshes of their own, and each method has one cutoff for them and the slab. Atoms count as bonded within 1.22 times the sum of their covalent radii plus 0.1 Å, and hollows of different stacking aren't told apart.", "search": "The learned potential PET-MAD began 18 scans and 40 guesses with the bonds half made, and refined the lowest. Another learned potential climbed from 32 copies of the lowest tops. DFT tried 2 of the lowest paths, and a lower one may exist. Moves between sites and conformers are taken to be faster than the step. One calculator jumped between all these structures, which is the likely cause of any warning on its trajectory's energy.", "known_errors": ["Against 15 barriers of small molecules on Ru, Rh, Ir and NiAl, derived from measurements (three are those of functionals that match molecular beams, one of them RPBE), the mean absolute error was 0.41 eV (46% of the mean size) in rev-vdW-DF2, 0.50 (55%) in r²SCAN+rVV10, 0.35 (39%) in optB88-vdW and 0.16 (18%) in RPBE. On average rev-vdW-DF2 put the 7 from the gas 0.56 eV (77%) too low, the 5 splittings on the surface 0.29 eV (31%) too low and the 3 recombinations 0.28 eV (22%) too high. In rev-vdW-DF2, 29 differences between them of over 0.2 eV (0.87 on average) were 58% off, and 86% had the right sign. So rev-vdW-DF2 missed our pass mark (0.2 eV and 25%, with differences under 50% off and 85% right in sign). RPBE met it. Trends between faces are barely tested. No measured case had a halogen, a precursor or a large ligand, or was on Mo or a silicide.", "A random 162 steps were searched again on PET-MAD alone, about three times as hard and from another seed. In rev-vdW-DF2 its top was over 0.1 eV lower (about 14% of a typical barrier) in 24, and that much higher in 11. Only 10 of the lower ones were converged saddles that lead to the products, and those were at most 0.5 eV lower.", "As a test of the program alone, VASP made r²SCAN+rVV10 single points on the same structures for 1099 steps of smaller fragments without spin. Its barriers differed from our DFT code's by a mean 0.004 eV (0.6% of their mean size), and by at most 0.03."], "outcome": "In DFT a rough band between a minimum of the reactants and one of the products showed no saddle above both, so the top is the highest minimum on it.", "top_above_the_reactants_eV": {"rev-vdW-DF2": 0.0, "r²SCAN+rVV10": 0.0, "optB88-vdW": 0.0, "RPBE": 0.0, "range": "0.00 eV, of values near zero (0.00 eV without RPBE)"}, "top_above_the_free_molecule_eV": {"rev-vdW-DF2": -1.04, "r²SCAN+rVV10": -1.11, "optB88-vdW": -1.09, "RPBE": 0.14, "range": "1.25 eV, 148% of their mean size (0.07 eV without RPBE)", "signs": "differ, but only by RPBE's"}, "reaction_energy_eV": {"rev-vdW-DF2": -3.42, "r²SCAN+rVV10": -3.5, "optB88-vdW": -3.29, "RPBE": -2.92, "range": "0.58 eV, 18% of their mean size (0.21 eV without RPBE)", "signs": "agree"}, "rates": {"about": "By transition-state theory, at kT/h over the highest in free energy of the top and the two sides, with no tunnelling, diffusion or count of equivalent paths. Where two fragments meet, a constant is per site, and is to be multiplied by both coverages. The adsorbate's atoms vibrate harmonically on a rigid slab, with imaginary modes and those under 50 cm⁻¹ raised to that, which understates the entropy of what is loosely bound.", "°C": [200, 300, 400], "forward": "In every method its free energy only falls, so it's at the theory's ceiling of kT/h, about 1e13 per s.", "backward": {"rev-vdW-DF2_zero_point_change_to_the_top_eV": 0.03, "rev-vdW-DF2_prefactor_over_the_top_at_300_°C_per_s": "1.2e+14", "log10_rate_constant_per_s": {"rev-vdW-DF2": [-22.8, -16.3, -11.7], "r²SCAN+rVV10": [-23.7, -17.0, -12.3], "optB88-vdW": [-21.4, -15.2, -10.8], "RPBE": [-17.5, -11.9, -8.0], "range": [6.2, 5.1, 4.3], "range_without_RPBE": [2.3, 1.8, 1.5]}}, "from_the_gas": {"about": "Of an ideal gas that is trapped at every collision, and then either leaves or takes this step, on 15 sites a nm².", "collisions_per_site_and_s_at_10_Pa": [6600.0, 6000.0, 5500.0], "log10_chance_per_collision": {"rev-vdW-DF2": [0.0, 0.0, 0.0], "r²SCAN+rVV10": [0.0, 0.0, 0.0], "optB88-vdW": [0.0, 0.0, 0.0], "RPBE": [-6.1, -5.6, -5.2], "range": [6.1, 5.6, 5.2], "range_without_RPBE": [0.0, 0.0, 0.0]}}}, "in_rev-vdW-DF2": {"apart": {"SiCl3CH3*": "Cl to 1 Ti (×3)", "SiCl2CH3*": "Si to 3 Ti; Cl to 1 Ti (×2)", "Cl*": "Cl to 3 Ti"}, "along_the_path": {"before": {"eV_against_the_top_on_the_structures_mesh": 0.0, "parting_Si5–Cl8_Å": 2.07, "bonded": "Cl to 1 Ti (×3)"}, "top": {"eV_against_the_top_on_the_structures_mesh": 0.0, "parting_Si5–Cl8_Å": 2.07, "bonded": "Cl to 1 Ti (×3)"}, "after": {"eV_against_the_top_on_the_structures_mesh": -1.37, "parting_Si5–Cl8_Å": 3.08, "bonded": "Si to 3 Ti; Cl to 1 Ti (×3)"}}, "at_the_top": {"bonds_to_the_slab_Å": {"Cl6–Ti(s)": [2.7], "Cl7–Ti(s)": [2.7], "Cl8–Ti(s)": [2.71]}, "own_bonds_Å": {"C1–H2": 1.1, "C1–H3": 1.1, "C1–H4": 1.1, "C1–Si5": 1.85, "Si5–Cl6": 2.07, "Si5–Cl7": 2.07, "Si5–Cl8": 2.07}, "bader_charge_e": -0.13, "bader_charges_e": {"C1": -0.75, "H2": 0.05, "H3": 0.05, "H4": 0.05, "Si5": 2.78, "Cl6": -0.77, "Cl7": -0.77, "Cl8": -0.77}, "work_function_eV": {"clean": 4.54, "with_it": 3.43}, "d_band_centre_of_the_bonded_atoms_when_clean_eV": 0.95, "moment_of_the_cell_μB": {"clean": 2.07, "with_it": 1.75}, "largest_move_of_a_slab_atom_Å": 0.11, "wavenumbers_cm-1": "51 55 65 91 99 102 147 158 158 188 206 208 395 519 519 728 783 784 1245 1398 1399 2958 3044 3044", "structure_Å": "C1 0.00 0.00 5.10; H2 0.89 -0.52 5.47; H3 -0.90 -0.51 5.47; H4 0.00 1.03 5.47; Si5 0.00 0.00 3.25; Cl6 1.69 0.97 2.56; Cl7 0.00 -1.95 2.56; Cl8 -1.69 0.97 2.56; Ti(s) 1.60 0.92 -0.15; Ti(s) 0.00 -1.85 -0.15; Ti(s) -1.60 0.92 -0.15"}}, "notes": ["SiCl3CH3* is taken as it lands from the gas, with no full bond from its Si to the slab. A form with one may be much lower, and may be the one in which it lands on another face.", "Another path has a saddle in rev-vdW-DF2, at +0.12 eV from this top.", "In RPBE the reactant lies above the free molecule at this structure, so that method's rates here mean little."], "doubts": ["Some of these results are doubtful; see the notes after them."], "notes_on_the_results": {"doubts": ["SiCl3CH3* has no spin in r²SCAN+rVV10, which would make the slab a stronger magnet. Its energy includes rev-vdW-DF2's change with spin less the clean slab's, of -0.02 eV.", "SiCl3CH3* had the program's warning on its electronic state: unconfirmed state.", "SiCl2CH3* has no spin in r²SCAN+rVV10, which would make the slab a stronger magnet. Its energy includes rev-vdW-DF2's change with spin less the clean slab's, of -0.01 eV.", "SiCl2CH3* had the program's warning on its electronic state: unconfirmed state.", "Cl* has no spin in r²SCAN+rVV10, which would make the slab a stronger magnet. Its energy includes rev-vdW-DF2's change with spin less the clean slab's, of -0.03 eV.", "Cl* had the program's warning on its electronic state: unconfirmed state.", "The top has no spin in r²SCAN+rVV10, which would make the slab a stronger magnet. Its energy includes rev-vdW-DF2's change with spin less the clean slab's, of -0.02 eV.", "The top had the program's warning on its electronic state: unconfirmed state."]}, "run_times": ["a search for a fragment's poses with the learned potential PET-MAD (98 atoms): 1,056 s on 16 vCPUs (Intel Xeon).", "a search for a step's saddles with the learned potential PET-MAD (98 atoms): 2,185 s on 16 vCPUs (Intel Xeon).", "rev-vdW-DF2 search for a saddle and its ends in our DFT code, with the learned potential PET-MAD choosing the steps (98 atoms): 25,644 s on 16 vCPUs (Intel Xeon).", "rev-vdW-DF2 relaxation of a slab in our DFT code (90 atoms): 360 s on 16 vCPUs (AMD EPYC).", "rev-vdW-DF2 single point on a slab in our DFT code, with a search for lower electronic states, 5 runs (90 to 98 atoms): 103 to 3,225 s each on 16 vCPUs (AMD EPYC, Intel Xeon).", "r²SCAN+rVV10 single point on a slab in our DFT code, with a search for lower electronic states, 2 runs (90 to 98 atoms): 168 to 261 s each on 16 vCPUs (AMD EPYC, Intel Xeon).", "optB88-vdW single point on a slab in our DFT code, with a search for lower electronic states, 2 runs (90 to 98 atoms): 2,312 to 4,439 s each on 16 vCPUs (Intel Xeon).", "RPBE single point on a slab in our DFT code, with a search for lower electronic states, 2 runs (90 to 98 atoms): 973 to 1,226 s each on 16 vCPUs (AMD EPYC).", "searches for saddles and their ends with a learned potential, and not DFT (98 atoms): 25 s on one shared H100.", "rev-vdW-DF2 force constants of an adsorbate by finite differences in our DFT code, 2 runs (98 atoms): 1,205 to 2,395 s each on 16 vCPUs (AMD EPYC, Intel Xeon)."]}